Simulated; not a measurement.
{"formula": "Mg2NbVO6", "space_group": "R3", "property": "electric field gradients and quadrupole couplings", "method": {"name": "r²SCAN+U (U = 1 eV on V)", "program": "dft", "known_error": "In our tests on 74 crystals, none a known magnet or with a U, 83 quadrupole couplings lay typically 10% from the measured ones, but small ones can be far off, and in four salts with nearly degenerate d orbitals Fe's Mössbauer splittings were mostly 1.6 to 3 times too large."}, "notes": ["The gradients are for atoms at rest. Vzz is the tensor's principal value of largest size. A coupling is the size of eQVzz/h, for the isotope's tabulated quadrupole moment Q (Stone, IAEA, INDC(NDS)-0833, 2021). A site's number counts its element's sites in the structure's order.", "The gradients are those of the magnetic state, whose order, uneven filling of the orbitals or slight distortion can give a site a gradient or an asymmetry that the structure's symmetry forbids. Where it makes a site's atoms differ, the largest is given. An NQR line leaves out the hyperfine field of that order, which would split it.", "The remaining notes are on the crystal's structure and ground state.", "In our tests on oxides, the gap in r²SCAN with a U missed measured ones by 0.5 eV on average, and was about as often too wide as too narrow.", "r²SCAN+U can choose the wrong magnetic order, or give one to a crystal that really has none."], "caution": "The crystal's structure or ground state is in some doubt; see the notes after the results.", "structure": {"cell": {"a": 5.138, "c": 13.877}, "sites": [["Mg", "3a", 0, 0, 0], ["Mg", "3a", 0, 0, 0.4945], ["Nb", "3a", 0, 0, 0.2069], ["V", "3a", 0, 0, 0.7071], ["O", "9b", 0.0396, 0.3485, 0.2728], ["O", "9b", 0.042, 0.6856, 0.7743]], "relaxed_in": "r²SCAN+U (U = 1 eV on V)", "starting_structure": "a calculated one from the Alexandria database"}, "values": {"sites": {"Mg1": {"Vzz_1e21_V_per_m2": 0.52, "asymmetry": 0.0, "isotope": "25Mg", "quadrupole_coupling_size_MHz": 2.51, "highest_NQR_line_MHz": 0.752}, "Mg2": {"Vzz_1e21_V_per_m2": 1.15, "asymmetry": 0.0, "isotope": "25Mg", "quadrupole_coupling_size_MHz": 5.55, "highest_NQR_line_MHz": 1.66}, "Nb": {"Vzz_1e21_V_per_m2": 2.05, "asymmetry": 0.01, "Vzz_axis": "along c", "isotope": "93Nb", "quadrupole_coupling_size_MHz": 15.9, "highest_NQR_line_MHz": 2.65}, "V": {"Vzz_1e21_V_per_m2": 7.99, "asymmetry": 0.03, "isotope": "51V", "quadrupole_coupling_size_MHz": 10.1, "highest_NQR_line_MHz": 2.15}, "O1": {"Vzz_1e21_V_per_m2": -2.52, "asymmetry": 0.56, "isotope": "17O", "quadrupole_coupling_size_MHz": 1.56, "highest_NQR_line_MHz": 0.443}, "O2": {"Vzz_1e21_V_per_m2": 3.3, "asymmetry": 0.42, "isotope": "17O", "quadrupole_coupling_size_MHz": 2.04, "highest_NQR_line_MHz": 0.594}}}, "ground_state": {"method": "r²SCAN+U", "program": "dft", "energy_above_hull_meV_per_atom": 39, "magnetic_order": "antiferromagnetic"}, "notes_on_the_results": {"notes": ["By Löwdin's projections, Nb's d orbitals hold 3.07 electrons, and dxy + dx²−y² − (dxz + dyz)/2 − dz² is −0.01, with z along the axis of Vzz. These counts move charge from anions to cations, so they compare only between sites with like neighbours, and to about 0.03 electron. A positive imbalance makes Vzz more positive, but uneven p orbitals, which aren't counted, often outweigh it.", "The remaining notes are on the crystal's structure and ground state.", "The electrons with a U may settle in several states, and this is the lowest that a search found in this cell."]}, "run_times": {"this_property": ["r²SCAN+U single point with electric field gradients (20 atoms, 216 k-points, spin-polarised): 70 s on 16 vCPUs (AMD EPYC).", "r²SCAN+U single point (20 atoms, 216 k-points, spin-polarised): 87 s on 16 vCPUs (AMD EPYC).", "Together these used 42 vCPU-minutes."]}}